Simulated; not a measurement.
{"formula": "CuGaSeS", "space_group": "Cc", "property": "band gap", "method": {"name": "HSE06, without phonons or spin–orbit coupling, but for the values that name the coupling", "program": "dft", "known_error": "In our tests on 80 compounds of Cu or Ag, HSE06 missed the measured gap by 0.35 eV on average, and was usually too narrow."}, "values": {"band_gap_eV": 1.74, "gap_type": "direct", "valence_top_at": "Γ", "conduction_bottom_at": "Γ", "least_direct_gap_eV": 1.74, "band_gap_with_spin_orbit_eV": 1.74}, "measured": ["Measured on CuGaSSe (I-42d): optical gap 1.92 eV (absorption).", "Measured on CuGaSSe (I-42d): optical gap 1.92 eV (temperature not clearly stated, probably 77 K, absorption)."], "structure": {"cell": {"a": 7.725, "b": 7.727, "c": 6.614, "beta": 125.33}, "sites": [["Cu", "4a", 0, 0.1403, 0], ["Ga", "4a", 0.0201, 0.3806, 0.5007], ["Se", "4a", 0.1366, 0.1216, 0.7502], ["S", "4a", 0.139, 0.3764, 0.2509]], "relaxed_in": "r²SCAN", "starting_structure": "a calculated one from the Open Quantum Materials Database"}, "ground_state": {"method": "r²SCAN", "program": "dft", "energy_above_hull_meV_per_atom": 5, "band_gap_eV": 0.9, "magnetic_order": "none"}, "notes_on_the_results": {"notes": ["Spin–orbit coupling doesn't change the gap in r²SCAN on this structure, and so is taken not to change HSE06's."]}, "run_times": {"this_property": ["HSE06 single point (8 atoms, 100 k-points): 23 s on 16 vCPUs (AMD EPYC).", "r²SCAN+SOC single point with band energies (8 atoms, 100 k-points, with a search for the band edges over many further k-points): 25 s on 16 vCPUs (AMD EPYC).", "Together these used 13 vCPU-minutes.", "Of these, the runs added for a study of the band edges with spin–orbit coupling (methods run: r²SCAN+SOC) used 6.7 vCPU-minutes.", "A calculation may also rest on runs that weren't added for it."]}}